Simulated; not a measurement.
{"series": "Scattering at the faces of TiSi2 (C54), with half of a further layer, as a strip between two straight steps", "what_changes": "the face", "about": "These values are gathered from the members' own records, and the series may have further members that aren't given here. A pair of members is compared in the methods that have both. The methods disagree on it if two put it in opposite orders, each by more than any stated margin, and it's otherwise too close to tell if one is within that margin. Signs are counted likewise. A percentage is null where the mean size is within the margin. Agreement between methods doesn't show that they're right.", "quantities": [{"quantity": "drift_lost", "methods_and_checks": ["Plane-wave PAW DFT in the DFT code gave the probabilities with which the face reflects each Bloch state at the Fermi level of a half-infinite crystal into each other one. Boltzmann's equation then gave what that costs a current along the face, with the crystal's own band velocities and one mean free path for all states. Nothing is fitted. Structures were relaxed in r²SCAN (with rVV10 under a sheet), in cells about 1 nm wide, but for steps and ordered layers. A learned potential first relaxed any defects and roughness, and annealed or melted any cover that was laid at random, which may have ordered. All methods share those structures. Faces and their endings were chosen by their geometry, and not by their energies. drift_lost is 0 for a face that keeps every electron's velocity along it, and 1 for a diffuse one, and it passes 1 where electrons are turned back. One minus it is the specularity that gives a thick film the same resistivity under Fuchs' boundary condition on this crystal's own Fermi surface. That isn't the one that the free-electron formula would fit, nor the share that keeps its wavevector. The added resistivity times the thickness is for one such face on a film that is much thicker than the mean free path, and doesn't depend on that path. Both are means over the current's directions in the face, unless one is named. A point defect's cross-section is the rise in drift_lost over the flat bare face's, times the area for each defect. The atoms are frozen. Left out are roughness on scales beyond the cell, any conduction by surface states or by a covering layer itself, collisions while an electron lingers at the face, and a thin film's own quantised bands. This method missed its lab check. The main method differed from 14 measured rises in resistivity of thin single-crystal films, of 6 elemental metals, by a factor of 1.8 on average (all too low), with a guessed roughness or cover and the other face diffuse. In the one magnet it was over fourfold too low. It differed from 12 measured effects of covering or roughening a face by a factor of 2.0 on average, and on differences between one metal's covers did hardly better than predicting none. Nearly all of those measurements are from one laboratory. No compound has a firm check. Earlier calculations of scattering at faces missed too. For adsorbates in eight small cells, a cutoff of 570 eV, a thicker slab and a denser self-consistent mesh each moved drift_lost by at most 1.5%, four times the summed k-points by at most 3% (but one bare face's by 7%), and a deeper and finer relaxation by at most 6%. Cells 1.5 times as wide moved it by at most 3% for four rough faces and by +13% for an oxidised one, and raised four lone adsorbates' cross-sections by 0 to 23%. A smearing of 0.2 eV can itself change a face's reflections. Quantum wave packets, in tight-binding models fitted to DFT, were run on wide unrelaxed films 4 to 10 nm thick, with a lifetime of 15 fs. Their rise over the bulk's resistivity was the following multiple of this model's for the same finite film: 1.07 to 1.4 for rough Cu(111) and Cu(100), 1.4 to 1.6 for rough Rh(111), 1.6 to 2.4 for rough Mo(100), 0.8 to 0.9 for flat Cu(111), 1.2 to 1.3 for flat Rh(111), and 1.6 to 1.9 for flat Mo(100). On flat Cu(100) they gave a rise of 2 to 4%, where this model gives under 0.5%."], "members": [{"member": "TiSi2(001)", "note": "A whole layer of the conductor is 2.13 Å thick. Its steps are about 12.4 Å apart. In this cell the flat bare face is reconstructed, with its outermost atoms 0.17 Å rms off the crystal's period. It may differ in another cell or when warm.", "r²SCAN": 0.691, "PBEsol": 0.701, "LAK": 0.701}, {"member": "TiSi2(010), ending in Si that lies 0.72 Å above the next layer, of Ti", "note": "A whole layer of the conductor is 2.06 Å thick. Its steps are about 12.8 Å apart. In this cell the flat bare face is reconstructed, with 3 of its atoms over 0.8 Å from any of the crystal's sites. It may differ in another cell or when warm.", "r²SCAN": 0.561, "PBEsol": 0.56, "LAK": 0.561}], "agreement": {"margin": 0.02, "all methods": {"on_each_member's_sign": {"agree": 2, "disagree": 0}, "on_each_pair's_order": {"agree": 1, "disagree": 0}}, "PBEsol against r²SCAN": {"on_each_member's_sign": {"agree": 2, "disagree": 0}, "on_each_pair's_order": {"agree": 1, "disagree": 0}, "mean_difference": 0.0045, "mean_absolute_difference_as_percent_of_the_mean_size": 0.9, "mean_absolute_difference_in_changes_between_members_as_percent_of_their_mean_size": 8.5}, "LAK against r²SCAN": {"on_each_member's_sign": {"agree": 2, "disagree": 0}, "on_each_pair's_order": {"agree": 1, "disagree": 0}, "mean_difference": 0.005, "mean_absolute_difference_as_percent_of_the_mean_size": 0.8, "mean_absolute_difference_in_changes_between_members_as_percent_of_their_mean_size": 7.7}}}, {"quantity": "one face's added resistivity times the film's thickness, in µΩ cm nm", "methods_and_checks": ["Plane-wave PAW DFT in the DFT code gave the probabilities with which the face reflects each Bloch state at the Fermi level of a half-infinite crystal into each other one. Boltzmann's equation then gave what that costs a current along the face, with the crystal's own band velocities and one mean free path for all states. Nothing is fitted. Structures were relaxed in r²SCAN (with rVV10 under a sheet), in cells about 1 nm wide, but for steps and ordered layers. A learned potential first relaxed any defects and roughness, and annealed or melted any cover that was laid at random, which may have ordered. All methods share those structures. Faces and their endings were chosen by their geometry, and not by their energies. drift_lost is 0 for a face that keeps every electron's velocity along it, and 1 for a diffuse one, and it passes 1 where electrons are turned back. One minus it is the specularity that gives a thick film the same resistivity under Fuchs' boundary condition on this crystal's own Fermi surface. That isn't the one that the free-electron formula would fit, nor the share that keeps its wavevector. The added resistivity times the thickness is for one such face on a film that is much thicker than the mean free path, and doesn't depend on that path. Both are means over the current's directions in the face, unless one is named. A point defect's cross-section is the rise in drift_lost over the flat bare face's, times the area for each defect. The atoms are frozen. Left out are roughness on scales beyond the cell, any conduction by surface states or by a covering layer itself, collisions while an electron lingers at the face, and a thin film's own quantised bands. This method missed its lab check. The main method differed from 14 measured rises in resistivity of thin single-crystal films, of 6 elemental metals, by a factor of 1.8 on average (all too low), with a guessed roughness or cover and the other face diffuse. In the one magnet it was over fourfold too low. It differed from 12 measured effects of covering or roughening a face by a factor of 2.0 on average, and on differences between one metal's covers did hardly better than predicting none. Nearly all of those measurements are from one laboratory. No compound has a firm check. Earlier calculations of scattering at faces missed too. For adsorbates in eight small cells, a cutoff of 570 eV, a thicker slab and a denser self-consistent mesh each moved drift_lost by at most 1.5%, four times the summed k-points by at most 3% (but one bare face's by 7%), and a deeper and finer relaxation by at most 6%. Cells 1.5 times as wide moved it by at most 3% for four rough faces and by +13% for an oxidised one, and raised four lone adsorbates' cross-sections by 0 to 23%. A smearing of 0.2 eV can itself change a face's reflections. Quantum wave packets, in tight-binding models fitted to DFT, were run on wide unrelaxed films 4 to 10 nm thick, with a lifetime of 15 fs. Their rise over the bulk's resistivity was the following multiple of this model's for the same finite film: 1.07 to 1.4 for rough Cu(111) and Cu(100), 1.4 to 1.6 for rough Rh(111), 1.6 to 2.4 for rough Mo(100), 0.8 to 0.9 for flat Cu(111), 1.2 to 1.3 for flat Rh(111), and 1.6 to 1.9 for flat Mo(100). On flat Cu(100) they gave a rise of 2 to 4%, where this model gives under 0.5%."], "members": [{"member": "TiSi2(001)", "note": "A whole layer of the conductor is 2.13 Å thick. Its steps are about 12.4 Å apart. In this cell the flat bare face is reconstructed, with its outermost atoms 0.17 Å rms off the crystal's period. It may differ in another cell or when warm.", "r²SCAN": 11.35, "PBEsol": 11.56, "LAK": 11.47}, {"member": "TiSi2(010), ending in Si that lies 0.72 Å above the next layer, of Ti", "note": "A whole layer of the conductor is 2.06 Å thick. Its steps are about 12.8 Å apart. In this cell the flat bare face is reconstructed, with 3 of its atoms over 0.8 Å from any of the crystal's sites. It may differ in another cell or when warm.", "r²SCAN": 10.85, "PBEsol": 10.86, "LAK": 10.86}], "agreement": {"margin": 0.3, "all methods": {"on_each_member's_sign": {"agree": 2, "disagree": 0}, "on_each_pair's_order": {"agree": 1, "disagree": 0}}, "PBEsol against r²SCAN": {"on_each_member's_sign": {"agree": 2, "disagree": 0}, "on_each_pair's_order": {"agree": 1, "disagree": 0}, "mean_difference": 0.11, "mean_absolute_difference_as_percent_of_the_mean_size": 1.0, "mean_absolute_difference_in_changes_between_members_as_percent_of_their_mean_size": 40.0}, "LAK against r²SCAN": {"on_each_member's_sign": {"agree": 2, "disagree": 0}, "on_each_pair's_order": {"agree": 1, "disagree": 0}, "mean_difference": 0.065, "mean_absolute_difference_as_percent_of_the_mean_size": 0.6, "mean_absolute_difference_in_changes_between_members_as_percent_of_their_mean_size": 22.0}}}]}